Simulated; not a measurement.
{"formula": "ScZrIn2", "space_group": "P4/mmm", "property": "orbital make-up of the electronic states", "method": {"name": "r²SCAN, with Löwdin's projections of the states", "program": "our DFT code", "known_error": "In our tests on 61 crystals, our DFT code and VASP agreed within 0.05 eV on a centre and 1 point on a share nine times in ten, but another choice of orbitals often changes a share by 10 to 60% of itself, and typically moves a centre by 0.1 eV, or by 0.3 for an early metal's d and 0.7 for a metal's p."}, "notes": ["Our DFT code projects the states on free atoms' orbitals, made orthogonal by Löwdin's method, and our own script averages over energy, so counts and shares are approximate.", "A shell's centre is the mean energy of the middle 80% of its filled states, over all its element's atoms, and its marks are the means around their 10% and 90% points. Its count includes its share of the bonds, so a formally empty shell has one too.", "Energies are from the Fermi level, and states are counted down to −17 eV. A shell may have gaps between its marks, so its centre is a mean and needn't be a level. Weight in a distant band can pull a mark far out, and the centre too.", "Densities of states are of both spins, and are converged to about 5%, except beside narrow peaks and in dips. Those at the Fermi level are averaged over about 0.1 eV, so beside a steep edge they take in its tail.", "The rest of the states lies in shells that aren't named, such as most elements' outer s, or in no orbital, as between the atoms. Most metals' empty p shells aren't projected on, so their neighbours' counts and shares take in part of that weight.", "The d shell of Sc is wide enough to take in part of the neighbours' states, so its weight in the filled states and at the Fermi level can be too high.", "These states are calculated without spin–orbit coupling, which would split In 5p.", "The remaining notes are on the crystal's structure and ground state.", "r²SCAN can give a metal moments that are too large, or that the real one lacks, and can choose the wrong order."], "caution": "The crystal's structure or ground state is in some doubt; see the notes after the results.", "structure": {"cell": {"a": 3.16, "c": 8.842}, "sites": [["Sc", "1a", 0, 0, 0], ["Zr", "1b", 0, 0, 0.5], ["In", "2h", 0.5, 0.5, 0.2495]], "relaxed_in": "r²SCAN", "starting_structure": "a calculated one from the Alexandria database"}, "values": {"filled_shells": {"Sc 3d": {"electrons_per_atom": 1.9, "centre_eV": -1.39, "lower_mark_eV": -4.5, "upper_mark_eV": -0.2}, "Zr 4d": {"electrons_per_atom": 3.1, "centre_eV": -1.56, "lower_mark_eV": -4.7, "upper_mark_eV": -0.3}, "In 5s": {"electrons_per_atom": 1.1, "centre_eV": -6.03, "lower_mark_eV": -8.2, "upper_mark_eV": -2.9}, "In 5p": {"electrons_per_atom": 2.4, "centre_eV": -2.66, "lower_mark_eV": -6.4, "upper_mark_eV": -0.8}}, "states_at_the_fermi_level_per_eV_per_atom": 0.57, "mean_states_per_eV_per_atom_in_ranges_from_the_fermi_level": {"−1.5 to 0 eV": 0.72, "−0.3 to 0 eV": 0.62, "0 to 0.3 eV": 0.57, "0 to 1.5 eV": 0.61}, "shares_at_the_fermi_level_percent": {"Zr 4d": 43, "Sc 3d": 34, "In 5p": 16, "In 5s": 2, "the rest": 5}, "states_at_the_fermi_level_per_eV_per_atom_of_its_element": {"Sc 3d": 0.77, "Zr 4d": 0.97, "In 5s": 0.022, "In 5p": 0.18}}, "ground_state": {"method": "r²SCAN", "program": "our DFT code", "energy_above_hull_meV_per_atom": 2, "magnetic_order": "ferromagnetic", "kind_of_order_is_decided_in_this_method": false}, "notes_on_the_results": {"notes": ["Within 1.5 eV of the Fermi level the density of states, per eV and atom and averaged over about 0.1 eV, is highest (0.87) at +1.05 eV. Within 1.5 eV of the Fermi level it is lowest (0.36) at +0.60 eV.", "The remaining notes are on the crystal's structure and ground state.", "The magnetic order is undecided, since the lowest states are too close to rank with confidence."]}, "run_times": {"this_property": ["Our DFT code, r²SCAN single point with density of states (4 atoms, 484 k-points, 3,528-point k-mesh for the density of states, spin-polarised): 17 s on 16 vCPUs (AMD EPYC)."]}}